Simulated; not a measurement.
{"title": "Hf dissolved in Al₃Sc", "series": ["Guests in Al₃Sc, on the Al site", "Guests in Al₃Sc, on the Sc site", "Hf in intermetallic compounds, on a host atom's site"], "method": "Plane-wave PAW DFT in our DFT code, in a neutral periodic cell of the ideal crystal, of fixed size, at 0 K, with no zero-point energy or spin–orbit coupling. The learned potential PET-OMat-S 1.0 proposed starting structures, and gives none of the values. r²SCAN relaxed them with quicker settings: a 2×2×2 k-mesh, a smearing of 0.2 eV, coarser grids, larger cores for a host's late metals, and plane waves that fade out around 390 eV. r²SCAN's energies are single points at those structures, on a 6×6×6 mesh (interpolated from a coarser one) with that cutoff at 390 eV and a search for lower electronic and magnetic states, and are extrapolated from a smearing of 0.1 eV to none. PBEsol, RPBE and optB86b-vdW gave single points on the coarse mesh, with spin only where r²SCAN has moments and with those structures stretched to each one's own lattice, and take r²SCAN's correction for the mesh. As a second code, VASP repeated r²SCAN's single points on the coarse mesh, at 600 eV and with its own PAW datasets, and takes the same correction. It's left out where its run seems to have lost the guest's moment, or didn't converge.", "definitions": "A solution energy is that of putting one guest atom in the crystal, and is positive where that costs energy. The guest comes from hexagonal close-packed Hf. A removed host atom goes to a reservoir at either of two limits. Each is where the host meets that pure element (face-centred cubic Al; hexagonal close-packed Sc) or, if that comes first, where the other element's vacancies cost nothing. Each method has its own limits, which are named as in r²SCAN. These are outer bounds, which ignore antisites, the host's other compounds and any that the guest would form. A relaxation volume is by how much the defect would swell a free crystal, from the cell's pressure. The strain energy is roughly what that swelling would take off the solution energy, and hasn't been taken off. A route's highest saddle includes the making of any vacancy, and so is its activation energy in equilibrium, along its easiest direction. Routes and sites that aren't listed aren't compared, and may be lower.", "known_errors": "These solution energies haven't been checked against measurements. In compounds, activation energies were on average 51% off the measured ones, and 9 of 10 were too high. That misses our mark for the values. In tests, a final mesh 1.6 times as dense moved 9 solution energies by 0.03 eV on average (0.9% of their size, and 0.06 eV at most). Cells of twice the size moved 15 solution energies by 0.05 eV on average (1.4% of their size, and 0.19 eV at most). VASP in our DFT code's place moved 9 solution energies by 0.01 eV on average (0.3% of their size, and 0.03 eV at most).", "doubts": ["Some of these results are doubtful; see the notes after them."], "host": {"name": "Al₃Sc", "structure": "Cu₃Au type", "space_group": "Pm-3m (221)", "r²SCAN lattice constants, Å": [4.087, 4.087, 4.087], "r²SCAN bulk modulus, GPa": 94, "supercell": "108 sites, at least 12.26 Å from their images", "formation energy, eV per atom": {"r²SCAN": -0.49, "PBEsol": -0.47, "RPBE": -0.44, "optB86b-vdW": -0.48, "r²SCAN in VASP": -0.49}, "r²SCAN mean Bader charges, e": {"Al": -0.42, "Sc": 1.25}, "r²SCAN chemical potentials, in eV from the pure elements'": {"Al-rich": {"Al": 0.0, "Sc": -1.97}, "Sc-rich": {"Al": -0.66, "Sc": 0.0}}}, "sites": {"on the Al site": {"solution energy, eV": {"against pure Al": {"r²SCAN": 1.24, "PBEsol": 1.19, "RPBE": 1.09, "optB86b-vdW": 1.17, "r²SCAN in VASP": 1.23}, "Al-rich": {"r²SCAN": 1.24, "PBEsol": 1.19, "RPBE": 1.09, "optB86b-vdW": 1.17, "r²SCAN in VASP": 1.23}, "Sc-rich": {"r²SCAN": 0.58, "PBEsol": 0.56, "RPBE": 0.51, "optB86b-vdW": 0.53, "r²SCAN in VASP": 0.58}}, "agreement": "r²SCAN, PBEsol, RPBE and optB86b-vdW put its value against pure Al from 1.09 to 1.24 eV, a spread of 12% of r²SCAN's value.", "in r²SCAN": {"guest's nearest atoms' distances, Å": {"Al": [2.87, 2.87, 2.87, 2.87, 2.87, 2.87, 2.87, 2.87], "Sc": [2.98, 2.98, 2.98, 2.98]}, "guest's Bader charge, e": 0.36, "guest's Bader volume, Å³": 18.8, "guest's moment, μB": 0.0, "relaxation volume, Å³": 12.1, "those distances in the perfect crystal, Å": {"Al": [2.89, 2.89, 2.89, 2.89, 2.89, 2.89, 2.89, 2.89], "Sc": [2.89, 2.89, 2.89, 2.89]}, "guest's distance from the site, Å": 0.0, "largest move of a host atom, Å": 0.09, "strain energy of the fixed cell, eV": 0.02, "atoms around the guest (x y z from it, Å)": "Al -2.03 0.00 2.03; Al 0.00 2.03 2.03; Al 0.00 -2.03 2.03; Al 2.03 0.00 2.03; Al 0.00 2.02 -2.03; Al -2.02 0.00 -2.03; Al 0.00 -2.02 -2.03; Al 2.02 0.00 -2.03; Sc 2.11 -2.10 0.00; Sc -2.11 -2.11 0.00; Sc 2.11 2.11 0.00; Sc -2.11 2.11 0.00"}}, "on the Sc site": {"solution energy, eV": {"against pure Sc": {"r²SCAN": 0.2, "PBEsol": 0.25, "RPBE": 0.22, "optB86b-vdW": 0.31, "r²SCAN in VASP": 0.19}, "Al-rich": {"r²SCAN": -1.77, "PBEsol": -1.65, "RPBE": -1.53, "optB86b-vdW": -1.61, "r²SCAN in VASP": -1.76}, "Sc-rich": {"r²SCAN": 0.2, "PBEsol": 0.25, "RPBE": 0.22, "optB86b-vdW": 0.31, "r²SCAN in VASP": 0.19}}, "agreement": "r²SCAN, PBEsol, RPBE and optB86b-vdW put its value against pure Sc from 0.20 to 0.31 eV, a spread of 55% of r²SCAN's value.", "in r²SCAN": {"guest's nearest atoms' distances, Å": {"Al": [2.89, 2.89, 2.89, 2.89, 2.89, 2.89, 2.89, 2.89, 2.89, 2.89, 2.89, 2.89]}, "guest's Bader charge, e": 0.75, "guest's Bader volume, Å³": 17.0, "guest's moment, μB": 0.0, "relaxation volume, Å³": -2.0, "those distances in the perfect crystal, Å": {"Al": [2.89, 2.89, 2.89, 2.89, 2.89, 2.89, 2.89, 2.89, 2.89, 2.89, 2.89, 2.89]}, "guest's distance from the site, Å": 0.0, "largest move of a host atom, Å": 0.0, "strain energy of the fixed cell, eV": 0.0, "atoms around the guest (x y z from it, Å)": "Al 0.00 -2.04 2.04; Al -2.04 -2.04 0.00; Al 2.04 0.00 2.04; Al -2.04 0.00 -2.04; Al 0.00 -2.04 -2.04; Al -2.04 0.00 2.04; Al 2.04 -2.04 0.00; Al 0.00 2.04 2.04; Al -2.04 2.04 0.00; Al 0.00 2.04 -2.04; Al 2.04 0.00 -2.04; Al 2.04 2.04 0.00"}}}, "compared": {"Al-rich": {"lowest of these sites": {"r²SCAN": "Sc site", "PBEsol": "Sc site", "RPBE": "Sc site", "optB86b-vdW": "Sc site", "r²SCAN in VASP": "Sc site"}, "each route's highest saddle over the guest on its lowest site, eV": {"by Al vacancies": {"r²SCAN": 5.62, "PBEsol": 5.43, "RPBE": 4.92, "optB86b-vdW": 5.2, "r²SCAN in VASP": 5.61}}}, "Sc-rich": {"lowest of these sites": {"r²SCAN": "Sc site", "PBEsol": "Sc site", "RPBE": "Sc site", "optB86b-vdW": "Sc site", "r²SCAN in VASP": "Sc site"}, "each route's highest saddle over the guest on its lowest site, eV": {"by Al vacancies": {"r²SCAN": 2.34, "PBEsol": 2.27, "RPBE": 2.01, "optB86b-vdW": 2.0, "r²SCAN in VASP": 2.36}}}}, "notes_on_the_results": {"doubts": ["The route by Al vacancies has doubts, which its own record lists."]}, "run_times": ["r²SCAN relaxation of the perfect supercell, in our DFT code (108 atoms): 33 s on 16 vCPUs (AMD EPYC).", "r²SCAN single points at the full cutoff, on the fine mesh with a search for lower electronic states, and on the coarse mesh, in our DFT code, 3 runs (108 atoms): 453 to 870 s each on 16 vCPUs (AMD EPYC, Intel Xeon).", "single points in PBEsol, RPBE, optB86b-vdW, in our DFT code, 3 runs (108 atoms): 71 to 161 s each on 8 vCPUs (AMD EPYC, Intel Xeon).", "relaxations of a reference crystal or molecule in each functional, in our DFT code, 8 runs (1 to 4 atoms): 5 to 22 s each on 8 vCPUs (AMD EPYC, Intel Xeon).", "a search for single sites' forms with the learned potential PET-OMat-S 1.0, which only proposes structures, 2 runs (108 atoms): 50 to 52 s each on 4 vCPUs (AMD EPYC).", "r²SCAN relaxations of one site, in our DFT code, 2 runs (108 atoms): 96 to 103 s each on 8 vCPUs (Intel Xeon)."]}